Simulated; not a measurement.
{"formula": "Ti4Mo2Al3C3", "space_group": "C2/c", "property": "electric field gradients and quadrupole couplings", "method": {"name": "r²SCAN", "program": "dft", "known_error": "In our tests on 74 crystals, 83 quadrupole couplings of various elements lay typically 10% from the measured ones, and within 25% four times in five, though small ones can be far off."}, "notes": ["The gradients are for atoms at rest. Vzz is the tensor's principal value of largest size. A coupling is the size of eQVzz/h, for the isotope's tabulated quadrupole moment Q (Stone, IAEA, INDC(NDS)-0833, 2021). A site's number counts its element's sites in the structure's order."], "caution": "Some of these results are doubtful; see the notes after them.", "structure": {"cell": {"a": 9.048, "b": 5.233, "c": 13.967, "beta": 102.48}, "sites": [["Ti", "8f", 0.1123, 0.0819, 0.0883], ["Ti", "8f", 0.22, 0.085, 0.4118], ["Mo", "8f", 0.0573, 0.4148, 0.9165], ["Al", "4e", 0, 0.8977, 0.25], ["Al", "8f", 0.1574, 0.4263, 0.2495], ["C", "4c", 0.25, 0.25, 0], ["C", "8f", 0.0843, 0.2471, 0.5]], "relaxed_in": "r²SCAN", "starting_structure": "a calculated one from the Open Quantum Materials Database"}, "values": {"sites": {"Ti1": {"Vzz_1e21_V_per_m2": 1.74, "asymmetry": 0.53, "isotope": "49Ti", "quadrupole_coupling_size_MHz": 10.4, "highest_NQR_line_MHz": 2.16}, "Ti2": {"Vzz_1e21_V_per_m2": 1.75, "asymmetry": 0.39, "isotope": "49Ti", "quadrupole_coupling_size_MHz": 10.5, "highest_NQR_line_MHz": 2.21}, "Mo": {"Vzz_1e21_V_per_m2": 2.0, "asymmetry": 0.39, "isotope": "95Mo", "quadrupole_coupling_size_MHz": 1.06, "highest_NQR_line_MHz": 0.31}, "Al1": {"Vzz_1e21_V_per_m2": -4.0, "asymmetry": 0.27, "Vzz_axis": "at 36° to its shortest bond (to Mo)", "isotope": "27Al", "quadrupole_coupling_size_MHz": 14.2, "highest_NQR_line_MHz": 4.19}, "Al2": {"Vzz_1e21_V_per_m2": -3.99, "asymmetry": 0.25, "Vzz_axis": "at 35° to its shortest bond (to Mo)", "isotope": "27Al", "quadrupole_coupling_size_MHz": 14.1, "highest_NQR_line_MHz": 4.19}, "C1": {"Vzz_1e21_V_per_m2": 0.4, "asymmetry": 0.82}, "C2": {"Vzz_1e21_V_per_m2": 0.35, "asymmetry": 0.18}}}, "ground_state": {"method": "r²SCAN", "program": "dft", "energy_above_hull_meV_per_atom": 53, "magnetic_order": "none"}, "notes_on_the_results": {"notes": ["By Löwdin's projections, Al1's p orbital along the axis of Vzz holds 1.00 electrons, and the two across it 0.69 each on average; Al2's p orbital along the axis of Vzz holds 1.00 electrons, and the two across it 0.69 each on average. These counts move charge from anions to cations, so they compare only between sites with like neighbours, and to about 0.03 electron. In our tests such counts followed large changes of a gradient, but not always those of about 10%.", "At Ti1, Ti2, Mo, C1 and C2, a coarser mesh of k-points may change the gradient by up to a quarter, or by 0.04 × 10²¹ V/m² where it is small.", "Where the asymmetry is near 1, Vzz's sign and axis say little."]}, "run_times": {"this_property": ["r²SCAN single point with electric field gradients, 2 runs (24 atoms): 21 s (300 k-points) and 30 s (576 k-points) on 16 vCPUs (AMD EPYC).", "r²SCAN single point (24 atoms, 300 k-points): 34 s on 16 vCPUs (AMD EPYC).", "Together these used 23 vCPU-minutes."]}}